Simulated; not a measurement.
{"formula": "CsAu", "space_group": "Cmcm", "property": "spin–orbit splittings at the band edges", "method": {"name": "r²SCAN with spin–orbit coupling", "program": "dft", "known_error": "In our tests on 11 semiconductors with no atom heavier than tellurium, r²SCAN's split-off energies were typically 5% under the measured ones (in Carrier and Wei, arXiv:cond-mat/0403409), while its gaps are usually too narrow, and its spin splittings have had only one test against measurement (Sakano et al., arXiv:1205.3005)."}, "notes": ["The bands, and so the gap, were made self-consistent with spin–orbit coupling, with no atom moved.", "The crystal has an inversion, which with time reversal keeps every level twofold, so no band's spins are split.", "Coordinates of k are in the reciprocal axes of the conventional cell.", "The remaining notes are on the crystal's structure and ground state.", "In an intermetallic compound, boride, carbide or silicide of a transition metal, the gap in r²SCAN can be too wide as well as too narrow."], "values": {"r²SCAN_gap_without_the_coupling_eV": 0.42, "r²SCAN_gap_with_the_coupling_eV": 0.42, "valence_top_at": "near k = (0.5, 0, 0)", "conduction_bottom_at": "near k = (0, 1, 0.32)", "valence_spin_splitting_meV": 0, "valence_spin_splitting_coefficient_α_eV_Å": 0, "conduction_spin_splitting_meV": 0, "conduction_spin_splitting_coefficient_α_eV_Å": 0}, "measured": ["Measured on CsAu (Pm-3m): optical gap 2.5 eV (strong excitonic absorption threshold, weaker absorption at lower energies, optical absorption).", "Measured on CsAu (Pm-3m): optical gap 2.6 eV (optical absorption)."], "structure": {"cell": {"a": 5.053, "b": 12.71, "c": 4.998}, "sites": [["Cs", "4c", 0, 0.1411, 0.25], ["Au", "4c", 0, 0.4392, 0.25]], "relaxed_in": "r²SCAN", "starting_structure": "a calculated one from the Alexandria database"}, "ground_state": {"method": "r²SCAN", "program": "dft", "energy_above_hull_meV_per_atom": 0, "magnetic_order": "none"}, "notes_on_the_results": {"notes": ["Without the coupling, neither edge is a threefold level that lies clear of the other bands, so no split-off energy is given."]}, "run_times": {"this_property": ["r²SCAN+SOC single point with band energies (4 atoms, 120 k-points, with a search for the band edges over many further k-points): 8 s on 16 vCPUs (Intel Xeon)."]}}